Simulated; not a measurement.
{"series": "H₂S splitting across the bonds of amorphous SiOCN with 11% H", "what_changes": "the bond", "about": "These values are gathered from the members' own records, and the series may have further members that aren't given here. A pair of members is compared in the methods that have both. The methods disagree on it if two put it in opposite orders, each by more than any stated margin, and it's otherwise too close to tell if one is within that margin. Signs are counted likewise. A percentage is null where the mean size is within the margin. Agreement between methods doesn't show that they're right.", "quantities": [{"quantity": "the lowest top over the free gas, in eV", "methods_and_checks": ["Plane-wave PAW DFT in VASP 6.6.1, at Γ, in periodic amorphous cells with no surface, which a learned potential quenched or annealed and DFT relaxed. The learned potential PET-MAD searched the bonds, and r²SCAN+rVV10 repeated a few. The other methods are single points at its structures. A molecule H–Y splits across a bond M–X, to give M–Y and X–H. It reacts, with no second one to help it, and energies have no zero-point term. A top is a path's highest saddle, and its barrier counts from the lowest minimum found before it, inside the film. A lowest value is among the few bonds that DFT repeated, and a typical one is a mean over about three near the potential's median. Energies over the free gas include the strain of making room in a cell of fixed volume, which a surface would spare, and which can outweigh the bonds' own energies in a dense film or for a large molecule. At a metal, Y usually ends among several cations, of which M is only one and needn't be the nearest, so a film's different bonds can give much the same products. In a silicate X may have no second Si, so that the reaction there cuts no bridge between two Si. These reactions missed our thin check against measurements: the lowest energies of reaction were about 1.1 eV (530%) too low, the measured ones lay between our lowest and typical ones, and one of three orders was wrong. In small molecules all four functionals put such tops about 0.2 eV (15%) under CCSD(T)'s, so their agreement doesn't bound the error. A typical value is also unsure by about 0.2 eV (11 to 27%), from the choice of bonds. In films with a metal, a harder search moved values by up to 0.4 eV (about half their size), and a large molecule's typical ones by far more."], "members": [{"member": "Si–C", "note": "With the gas taken from the path's start, the film relaxes to a form 0.72 eV over its first, so energies over the bare film may be too high by as much, and the barrier off by as much.", "r²SCAN+rVV10": 1.19, "r²SCAN": 1.52, "rev-vdW-DF2": 1.32, "PBE0-D3(BJ)": 1.14}, {"member": "Si–N", "note": "M and X stay bonded.", "r²SCAN+rVV10": 0.14, "r²SCAN": 0.47, "rev-vdW-DF2": 0.13, "PBE0-D3(BJ)": 0.06}, {"member": "Si–O", "r²SCAN+rVV10": 0.9, "r²SCAN": 1.25, "rev-vdW-DF2": 0.86, "PBE0-D3(BJ)": 0.9}], "agreement": {"margin": 0.1, "all methods": {"on_each_member's_sign": {"agree": 2, "disagree": 0, "too_close_to_tell": 1}, "on_each_pair's_order": {"agree": 3, "disagree": 0}}, "r²SCAN against r²SCAN+rVV10": {"on_each_member's_sign": {"agree": 3, "disagree": 0}, "on_each_pair's_order": {"agree": 3, "disagree": 0}, "mean_difference": 0.337, "mean_absolute_difference_as_percent_of_the_mean_size": 45.3, "mean_absolute_difference_in_changes_between_members_as_percent_of_their_mean_size": 1.9}, "rev-vdW-DF2 against r²SCAN+rVV10": {"on_each_member's_sign": {"agree": 3, "disagree": 0}, "on_each_pair's_order": {"agree": 3, "disagree": 0}, "mean_difference": 0.0267, "mean_absolute_difference_as_percent_of_the_mean_size": 8.1, "mean_absolute_difference_in_changes_between_members_as_percent_of_their_mean_size": 16.2}, "PBE0-D3(BJ) against r²SCAN+rVV10": {"on_each_member's_sign": {"agree": 2, "disagree": 0, "too_close_to_tell": 1}, "on_each_pair's_order": {"agree": 3, "disagree": 0}, "mean_difference": -0.0433, "mean_absolute_difference_as_percent_of_the_mean_size": 5.8, "mean_absolute_difference_in_changes_between_members_as_percent_of_their_mean_size": 7.6}}}, {"quantity": "the barrier at the bond with the lowest top, in eV", "methods_and_checks": ["Plane-wave PAW DFT in VASP 6.6.1, at Γ, in periodic amorphous cells with no surface, which a learned potential quenched or annealed and DFT relaxed. The learned potential PET-MAD searched the bonds, and r²SCAN+rVV10 repeated a few. The other methods are single points at its structures. A molecule H–Y splits across a bond M–X, to give M–Y and X–H. It reacts, with no second one to help it, and energies have no zero-point term. A top is a path's highest saddle, and its barrier counts from the lowest minimum found before it, inside the film. A lowest value is among the few bonds that DFT repeated, and a typical one is a mean over about three near the potential's median. Energies over the free gas include the strain of making room in a cell of fixed volume, which a surface would spare, and which can outweigh the bonds' own energies in a dense film or for a large molecule. At a metal, Y usually ends among several cations, of which M is only one and needn't be the nearest, so a film's different bonds can give much the same products. In a silicate X may have no second Si, so that the reaction there cuts no bridge between two Si. These reactions missed our thin check against measurements: the lowest energies of reaction were about 1.1 eV (530%) too low, the measured ones lay between our lowest and typical ones, and one of three orders was wrong. In small molecules all four functionals put such tops about 0.2 eV (15%) under CCSD(T)'s, so their agreement doesn't bound the error. A typical value is also unsure by about 0.2 eV (11 to 27%), from the choice of bonds. In films with a metal, a harder search moved values by up to 0.4 eV (about half their size), and a large molecule's typical ones by far more."], "members": [{"member": "Si–C", "note": "With the gas taken from the path's start, the film relaxes to a form 0.72 eV over its first, so energies over the bare film may be too high by as much, and the barrier off by as much.", "r²SCAN+rVV10": 1.83, "r²SCAN": 1.83, "rev-vdW-DF2": 1.95, "PBE0-D3(BJ)": 1.81}, {"member": "Si–N", "note": "M and X stay bonded.", "r²SCAN+rVV10": 0.68, "r²SCAN": 0.69, "rev-vdW-DF2": 0.65, "PBE0-D3(BJ)": 0.65}, {"member": "Si–O", "r²SCAN+rVV10": 1.53, "r²SCAN": 1.56, "rev-vdW-DF2": 1.49, "PBE0-D3(BJ)": 1.57}], "agreement": {"margin": 0.1, "all methods": {"on_each_member's_sign": {"agree": 3, "disagree": 0}, "on_each_pair's_order": {"agree": 3, "disagree": 0}}, "r²SCAN against r²SCAN+rVV10": {"on_each_member's_sign": {"agree": 3, "disagree": 0}, "on_each_pair's_order": {"agree": 3, "disagree": 0}, "mean_difference": 0.0133, "mean_absolute_difference_as_percent_of_the_mean_size": 1.0, "mean_absolute_difference_in_changes_between_members_as_percent_of_their_mean_size": 2.6}, "rev-vdW-DF2 against r²SCAN+rVV10": {"on_each_member's_sign": {"agree": 3, "disagree": 0}, "on_each_pair's_order": {"agree": 3, "disagree": 0}, "mean_difference": 0.0167, "mean_absolute_difference_as_percent_of_the_mean_size": 4.7, "mean_absolute_difference_in_changes_between_members_as_percent_of_their_mean_size": 13.9}, "PBE0-D3(BJ) against r²SCAN+rVV10": {"on_each_member's_sign": {"agree": 3, "disagree": 0}, "on_each_pair's_order": {"agree": 3, "disagree": 0}, "mean_difference": -0.00333, "mean_absolute_difference_as_percent_of_the_mean_size": 2.2, "mean_absolute_difference_in_changes_between_members_as_percent_of_their_mean_size": 6.1}}}, {"quantity": "the lowest energy of reaction, in eV", "methods_and_checks": ["Plane-wave PAW DFT in VASP 6.6.1, at Γ, in periodic amorphous cells with no surface, which a learned potential quenched or annealed and DFT relaxed. The learned potential PET-MAD searched the bonds, and r²SCAN+rVV10 repeated a few. The other methods are single points at its structures. A molecule H–Y splits across a bond M–X, to give M–Y and X–H. It reacts, with no second one to help it, and energies have no zero-point term. A top is a path's highest saddle, and its barrier counts from the lowest minimum found before it, inside the film. A lowest value is among the few bonds that DFT repeated, and a typical one is a mean over about three near the potential's median. Energies over the free gas include the strain of making room in a cell of fixed volume, which a surface would spare, and which can outweigh the bonds' own energies in a dense film or for a large molecule. At a metal, Y usually ends among several cations, of which M is only one and needn't be the nearest, so a film's different bonds can give much the same products. In a silicate X may have no second Si, so that the reaction there cuts no bridge between two Si. These reactions missed our thin check against measurements: the lowest energies of reaction were about 1.1 eV (530%) too low, the measured ones lay between our lowest and typical ones, and one of three orders was wrong. In small molecules all four functionals put such tops about 0.2 eV (15%) under CCSD(T)'s, so their agreement doesn't bound the error. A typical value is also unsure by about 0.2 eV (11 to 27%), from the choice of bonds. In films with a metal, a harder search moved values by up to 0.4 eV (about half their size), and a large molecule's typical ones by far more."], "members": [{"member": "Si–C", "note": "With the gas taken from the path's start, the film relaxes to a form 0.72 eV over its first, so energies over the bare film may be too high by as much, and the barrier off by as much.", "r²SCAN+rVV10": -2.49, "r²SCAN": -2.16, "rev-vdW-DF2": -2.02, "PBE0-D3(BJ)": -2.7}, {"member": "Si–N", "r²SCAN+rVV10": -0.75, "r²SCAN": -0.4, "rev-vdW-DF2": -0.58, "PBE0-D3(BJ)": -0.81}, {"member": "Si–O", "r²SCAN+rVV10": -0.25, "r²SCAN": 0.11, "rev-vdW-DF2": 0.02, "PBE0-D3(BJ)": -0.45}], "agreement": {"margin": 0.1, "all methods": {"on_each_member's_sign": {"agree": 2, "disagree": 1}, "on_each_pair's_order": {"agree": 3, "disagree": 0}}, "r²SCAN against r²SCAN+rVV10": {"on_each_member's_sign": {"agree": 2, "disagree": 1}, "on_each_pair's_order": {"agree": 3, "disagree": 0}, "mean_difference": 0.347, "mean_absolute_difference_as_percent_of_the_mean_size": 29.8, "mean_absolute_difference_in_changes_between_members_as_percent_of_their_mean_size": 1.3}, "rev-vdW-DF2 against r²SCAN+rVV10": {"on_each_member's_sign": {"agree": 2, "disagree": 0, "too_close_to_tell": 1}, "on_each_pair's_order": {"agree": 3, "disagree": 0}, "mean_difference": 0.303, "mean_absolute_difference_as_percent_of_the_mean_size": 26.1, "mean_absolute_difference_in_changes_between_members_as_percent_of_their_mean_size": 13.4}, "PBE0-D3(BJ) against r²SCAN+rVV10": {"on_each_member's_sign": {"agree": 3, "disagree": 0}, "on_each_pair's_order": {"agree": 3, "disagree": 0}, "mean_difference": -0.157, "mean_absolute_difference_as_percent_of_the_mean_size": 13.5, "mean_absolute_difference_in_changes_between_members_as_percent_of_their_mean_size": 6.7}}}, {"quantity": "a typical top over the free gas, in eV", "methods_and_checks": ["Plane-wave PAW DFT in VASP 6.6.1, at Γ, in periodic amorphous cells with no surface, which a learned potential quenched or annealed and DFT relaxed. The learned potential PET-MAD searched the bonds, and r²SCAN+rVV10 repeated a few. The other methods are single points at its structures. A molecule H–Y splits across a bond M–X, to give M–Y and X–H. It reacts, with no second one to help it, and energies have no zero-point term. A top is a path's highest saddle, and its barrier counts from the lowest minimum found before it, inside the film. A lowest value is among the few bonds that DFT repeated, and a typical one is a mean over about three near the potential's median. Energies over the free gas include the strain of making room in a cell of fixed volume, which a surface would spare, and which can outweigh the bonds' own energies in a dense film or for a large molecule. At a metal, Y usually ends among several cations, of which M is only one and needn't be the nearest, so a film's different bonds can give much the same products. In a silicate X may have no second Si, so that the reaction there cuts no bridge between two Si. These reactions missed our thin check against measurements: the lowest energies of reaction were about 1.1 eV (530%) too low, the measured ones lay between our lowest and typical ones, and one of three orders was wrong. In small molecules all four functionals put such tops about 0.2 eV (15%) under CCSD(T)'s, so their agreement doesn't bound the error. A typical value is also unsure by about 0.2 eV (11 to 27%), from the choice of bonds. In films with a metal, a harder search moved values by up to 0.4 eV (about half their size), and a large molecule's typical ones by far more."], "members": [{"member": "Si–C", "note": "It's over 3 bonds. The potential found a path of this reaction's own at only 15 of 24 random bonds.", "r²SCAN+rVV10": 2.46, "r²SCAN": 2.82, "rev-vdW-DF2": 2.49, "PBE0-D3(BJ)": 2.4}, {"member": "Si–N", "note": "It's over 3 bonds. M and X stay bonded at 1 of them.", "r²SCAN+rVV10": 2.13, "r²SCAN": 2.5, "rev-vdW-DF2": 2.09, "PBE0-D3(BJ)": 2.04}, {"member": "Si–O", "note": "It's over 3 bonds. M and X stay bonded at 3 of them.", "r²SCAN+rVV10": 2.52, "r²SCAN": 2.89, "rev-vdW-DF2": 2.43, "PBE0-D3(BJ)": 2.44}], "agreement": {"margin": 0.1, "all methods": {"on_each_member's_sign": {"agree": 3, "disagree": 0}, "on_each_pair's_order": {"agree": 2, "disagree": 0, "too_close_to_tell": 1}}, "r²SCAN against r²SCAN+rVV10": {"on_each_member's_sign": {"agree": 3, "disagree": 0}, "on_each_pair's_order": {"agree": 2, "disagree": 0, "too_close_to_tell": 1}, "mean_difference": 0.367, "mean_absolute_difference_as_percent_of_the_mean_size": 15.5, "mean_absolute_difference_in_changes_between_members_as_percent_of_their_mean_size": 2.6}, "rev-vdW-DF2 against r²SCAN+rVV10": {"on_each_member's_sign": {"agree": 3, "disagree": 0}, "on_each_pair's_order": {"agree": 2, "disagree": 0, "too_close_to_tell": 1}, "mean_difference": -0.0333, "mean_absolute_difference_as_percent_of_the_mean_size": 2.3, "mean_absolute_difference_in_changes_between_members_as_percent_of_their_mean_size": 30.8}, "PBE0-D3(BJ) against r²SCAN+rVV10": {"on_each_member's_sign": {"agree": 3, "disagree": 0}, "on_each_pair's_order": {"agree": 2, "disagree": 0, "too_close_to_tell": 1}, "mean_difference": -0.0767, "mean_absolute_difference_as_percent_of_the_mean_size": 3.2, "mean_absolute_difference_in_changes_between_members_as_percent_of_their_mean_size": 7.7}}}, {"quantity": "a typical barrier, in eV", "methods_and_checks": ["Plane-wave PAW DFT in VASP 6.6.1, at Γ, in periodic amorphous cells with no surface, which a learned potential quenched or annealed and DFT relaxed. The learned potential PET-MAD searched the bonds, and r²SCAN+rVV10 repeated a few. The other methods are single points at its structures. A molecule H–Y splits across a bond M–X, to give M–Y and X–H. It reacts, with no second one to help it, and energies have no zero-point term. A top is a path's highest saddle, and its barrier counts from the lowest minimum found before it, inside the film. A lowest value is among the few bonds that DFT repeated, and a typical one is a mean over about three near the potential's median. Energies over the free gas include the strain of making room in a cell of fixed volume, which a surface would spare, and which can outweigh the bonds' own energies in a dense film or for a large molecule. At a metal, Y usually ends among several cations, of which M is only one and needn't be the nearest, so a film's different bonds can give much the same products. In a silicate X may have no second Si, so that the reaction there cuts no bridge between two Si. These reactions missed our thin check against measurements: the lowest energies of reaction were about 1.1 eV (530%) too low, the measured ones lay between our lowest and typical ones, and one of three orders was wrong. In small molecules all four functionals put such tops about 0.2 eV (15%) under CCSD(T)'s, so their agreement doesn't bound the error. A typical value is also unsure by about 0.2 eV (11 to 27%), from the choice of bonds. In films with a metal, a harder search moved values by up to 0.4 eV (about half their size), and a large molecule's typical ones by far more."], "members": [{"member": "Si–C", "note": "It's over 3 bonds. The potential found a path of this reaction's own at only 15 of 24 random bonds.", "r²SCAN+rVV10": 2.67, "r²SCAN": 2.69, "rev-vdW-DF2": 2.65, "PBE0-D3(BJ)": 2.66}, {"member": "Si–N", "note": "It's over 3 bonds. M and X stay bonded at 1 of them.", "r²SCAN+rVV10": 2.61, "r²SCAN": 2.66, "rev-vdW-DF2": 2.54, "PBE0-D3(BJ)": 2.57}, {"member": "Si–O", "note": "It's over 3 bonds. M and X stay bonded at 3 of them.", "r²SCAN+rVV10": 2.51, "r²SCAN": 2.53, "rev-vdW-DF2": 2.34, "PBE0-D3(BJ)": 2.49}], "agreement": {"margin": 0.1, "all methods": {"on_each_member's_sign": {"agree": 3, "disagree": 0}, "on_each_pair's_order": {"agree": 1, "disagree": 0, "too_close_to_tell": 2}}, "r²SCAN against r²SCAN+rVV10": {"on_each_member's_sign": {"agree": 3, "disagree": 0}, "on_each_pair's_order": {"agree": 1, "disagree": 0, "too_close_to_tell": 2}, "mean_difference": 0.03, "mean_absolute_difference_as_percent_of_the_mean_size": 1.2, "mean_absolute_difference_in_changes_between_members_as_percent_of_their_mean_size": 18.8}, "rev-vdW-DF2 against r²SCAN+rVV10": {"on_each_member's_sign": {"agree": 3, "disagree": 0}, "on_each_pair's_order": {"agree": 1, "disagree": 0, "too_close_to_tell": 2}, "mean_difference": -0.0867, "mean_absolute_difference_as_percent_of_the_mean_size": 3.3, "mean_absolute_difference_in_changes_between_members_as_percent_of_their_mean_size": 93.7}, "PBE0-D3(BJ) against r²SCAN+rVV10": {"on_each_member's_sign": {"agree": 3, "disagree": 0}, "on_each_pair's_order": {"agree": 1, "disagree": 0, "too_close_to_tell": 2}, "mean_difference": -0.0233, "mean_absolute_difference_as_percent_of_the_mean_size": 0.9, "mean_absolute_difference_in_changes_between_members_as_percent_of_their_mean_size": 18.8}}}, {"quantity": "a typical energy of reaction, in eV", "methods_and_checks": ["Plane-wave PAW DFT in VASP 6.6.1, at Γ, in periodic amorphous cells with no surface, which a learned potential quenched or annealed and DFT relaxed. The learned potential PET-MAD searched the bonds, and r²SCAN+rVV10 repeated a few. The other methods are single points at its structures. A molecule H–Y splits across a bond M–X, to give M–Y and X–H. It reacts, with no second one to help it, and energies have no zero-point term. A top is a path's highest saddle, and its barrier counts from the lowest minimum found before it, inside the film. A lowest value is among the few bonds that DFT repeated, and a typical one is a mean over about three near the potential's median. Energies over the free gas include the strain of making room in a cell of fixed volume, which a surface would spare, and which can outweigh the bonds' own energies in a dense film or for a large molecule. At a metal, Y usually ends among several cations, of which M is only one and needn't be the nearest, so a film's different bonds can give much the same products. In a silicate X may have no second Si, so that the reaction there cuts no bridge between two Si. These reactions missed our thin check against measurements: the lowest energies of reaction were about 1.1 eV (530%) too low, the measured ones lay between our lowest and typical ones, and one of three orders was wrong. In small molecules all four functionals put such tops about 0.2 eV (15%) under CCSD(T)'s, so their agreement doesn't bound the error. A typical value is also unsure by about 0.2 eV (11 to 27%), from the choice of bonds. In films with a metal, a harder search moved values by up to 0.4 eV (about half their size), and a large molecule's typical ones by far more."], "members": [{"member": "Si–C", "note": "It's over 3 bonds. The potential found a path of this reaction's own at only 15 of 24 random bonds.", "r²SCAN+rVV10": 0.69, "r²SCAN": 1.04, "rev-vdW-DF2": 0.81, "PBE0-D3(BJ)": 0.52}, {"member": "Si–N", "note": "It's over 3 bonds. M and X stay bonded at 1 of them.", "r²SCAN+rVV10": 1.5, "r²SCAN": 1.86, "rev-vdW-DF2": 1.48, "PBE0-D3(BJ)": 1.34}, {"member": "Si–O", "note": "It's over 3 bonds. M and X stay bonded at 3 of them.", "r²SCAN+rVV10": 2.05, "r²SCAN": 2.43, "rev-vdW-DF2": 1.98, "PBE0-D3(BJ)": 1.92}], "agreement": {"margin": 0.1, "all methods": {"on_each_member's_sign": {"agree": 3, "disagree": 0}, "on_each_pair's_order": {"agree": 3, "disagree": 0}}, "r²SCAN against r²SCAN+rVV10": {"on_each_member's_sign": {"agree": 3, "disagree": 0}, "on_each_pair's_order": {"agree": 3, "disagree": 0}, "mean_difference": 0.363, "mean_absolute_difference_as_percent_of_the_mean_size": 25.7, "mean_absolute_difference_in_changes_between_members_as_percent_of_their_mean_size": 2.2}, "rev-vdW-DF2 against r²SCAN+rVV10": {"on_each_member's_sign": {"agree": 3, "disagree": 0}, "on_each_pair's_order": {"agree": 3, "disagree": 0}, "mean_difference": 0.01, "mean_absolute_difference_as_percent_of_the_mean_size": 5.0, "mean_absolute_difference_in_changes_between_members_as_percent_of_their_mean_size": 14.0}, "PBE0-D3(BJ) against r²SCAN+rVV10": {"on_each_member's_sign": {"agree": 3, "disagree": 0}, "on_each_pair's_order": {"agree": 3, "disagree": 0}, "mean_difference": -0.153, "mean_absolute_difference_as_percent_of_the_mean_size": 10.8, "mean_absolute_difference_in_changes_between_members_as_percent_of_their_mean_size": 2.9}}}]}